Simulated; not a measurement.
{"formula": "Ru2Ge3", "space_group": "P-4c2", "property": "relaxed structure and ground state", "method": {"name": "r²SCAN", "program": "ABINIT 10.8.3", "in_general": "The crystal is relaxed with density functional theory in ABINIT, a plane-wave PAW code, using r²SCAN, a meta-GGA functional, with spin. DFT starts from a learned potential's guess (PET-MAD or PET-OMat) where that lies near the starting structure, and from the starting structure too where the guess goes far. A few collinear magnetic orders are tried wherever a moment survives, and the relaxation keeps the starting symmetry unless such an order lowers it. All this is at 0 K, for perfectly ordered crystals, without zero-point energy, spin–orbit coupling, a Hubbard U or long-range dispersion forces. ABINIT's PAW files are the JTH set, which was made with PBE."}, "structure": {"cell": {"a": 5.748, "c": 9.303}, "sites": [["Ru", "2a", 0, 0, 0.25], ["Ru", "2d", 0.5, 0.5, 0], ["Ru", "4i", 0, 0.5, 0.1231], ["Ge", "4e", 0.3264, 0.3264, 0.25], ["Ge", "8j", 0.152, 0.2818, 0.9145]], "relaxed_in": "r²SCAN", "starting_structure": "a calculated one from the Materials Project", "before_relaxation": {"space_group": "P-4c2", "cell": {"a": 5.739, "c": 9.28}, "sites": [["Ru", "2a", 0, 0, 0.25], ["Ru", "2d", 0.5, 0.5, 0], ["Ru", "4i", 0, 0.5, 0.1235], ["Ge", "4e", 0.3267, 0.3267, 0.25], ["Ge", "8j", 0.1515, 0.2824, 0.9144]]}}, "values": {"volume_Å3_per_atom": 15.37, "density_g_per_cm3": 9.08, "formation_energy_eV_per_atom": -0.31, "band_gap_eV": 0.44, "least_direct_gap_eV": 0.44, "magnetic_order": "none"}, "notes_on_the_results": {"notes": ["Relaxed Ru₂Ge₃: space group P-4c2, 20 atoms in the primitive cell, 15.37 Å³ per atom, 9.08 g/cm³", "Neighbours: Ru1 has 6 Ge (4 at 2.39 and 2 at 2.65 Å) and 4 Ru at 3.11 Å. Ru2 has 8 Ge (4 at 2.49 and 4 at 2.72 Å) and 4 Ru at 3.09 Å. Ru3 has 8 Ge (6 at 2.43 to 2.60 and 2 at 3.11 Å) and 4 Ru (2 at 3.09 and 2 at 3.11 Å). Ge1 has 5 Ru (2 at 2.43, 1 at 2.65 and 2 at 2.72 Å) and 3 Ge (1 at 2.82 and 2 at 2.90 Å). Ge2 has 5 Ru (4 at 2.39 to 2.60 and 1 at 3.11 Å) and 4 Ge (1 at 2.90, 2 at 3.05 and 1 at 3.06 Å).", "Formation energy: −0.310 eV per atom, from hcp Ru (space group P6_3/mmc) and Ge (space group Fd-3m).", "Magnetism: no moments survive from a start with parallel spins.", "Band gap (r²SCAN): 0.44 eV, direct, at Γ."]}, "run_times": {"this_calculation": ["ABINIT, r²SCAN single point, 2 runs (20 atoms): 9.6 min (64 k-points) and 17 min (16 k-points, spin-polarised, light settings) on 16 vCPUs (AMD EPYC).", "The learned potential PET-OMat, finite-difference Hessian to precondition DFT's relaxation (20 atoms): 8 s on 4 vCPUs (Intel Xeon).", "ABINIT, r²SCAN relaxation (20 atoms, 36 k-points, 3 steps): 13 min on 16 vCPUs (AMD EPYC).", "ABINIT, r²SCAN single point with band energies (20 atoms, 64 k-points, bands at 76 k-points): 21 min on 16 vCPUs (AMD EPYC).", "Together these used 16 vCPU-hours."]}}